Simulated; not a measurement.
{"formula": "Tl2Ag2UTe4", "space_group": "C2/m", "property": "orbital make-up of the electronic states", "method": {"name": "r²SCAN+rVV10, with Löwdin's projections of the states", "program": "our DFT code", "known_error": "In our tests on 61 crystals, our DFT code and VASP agreed within 0.05 eV on a centre and 1 point on a share nine times in ten, but another choice of orbitals often changes a share by 10 to 60% of itself, and typically moves a centre by 0.1 eV, or by 0.3 for an early metal's d and 0.7 for a metal's p."}, "notes": ["Our DFT code projects the states on free atoms' orbitals, made orthogonal by Löwdin's method, and our own script averages over energy, so counts and shares are approximate.", "A shell's centre is the mean energy of the middle 80% of its filled states, over all its element's atoms, and its marks are the means around their 10% and 90% points. Its count includes its share of the bonds, so a formally empty shell has one too.", "In reality the 5f states of U are much changed by spin–orbit coupling and by correlation, which are left out, so their figures are only a rough guide.", "The shares of the highest filled and the lowest empty state are means over any states that are degenerate with them. Those within 0.3 eV can differ, since a flatter band nearby can outweigh that state.", "The rest of the states lies in shells that aren't named, such as most elements' outer s, or in no orbital, as between the atoms. Most metals' empty p shells aren't projected on, so their neighbours' counts and shares take in part of that weight.", "The d shell of U is wide enough to take in part of the neighbours' states, so its weight in the filled states can be too high.", "These states are calculated without spin–orbit coupling, which would split Te 5p and Tl 6p.", "The remaining notes are on the crystal's structure and ground state.", "A partly filled 5f shell has several states in r²SCAN, and a calculation can end in one that is up to 0.1 eV per atom above the lowest, with another gap and another ranking of the magnetic orders.", "The ground state's moments on uranium are the spins alone, without the orbital moments that spin–orbit coupling brings. The real moments on uranium, and their order, may be quite different, or they may vanish.", "With moments on an open 5f shell, the gap in r²SCAN+rVV10 was typically one to two thirds of HSE06's in our tests, both without spin–orbit coupling, which may narrow them.", "With spin–orbit coupling a gap in r²SCAN+rVV10 is usually too narrow, so it needn't be nearer the real one than the gap without.", "r²SCAN+rVV10 can choose the wrong magnetic order, or give one to a crystal that really has none."], "caution": "The crystal's structure or ground state is in some doubt; see the notes after the results.", "values": {"filled_shells": {"Tl 6s": {"electrons_per_atom": 1.9, "centre_eV": -5.05, "lower_mark_eV": -6.2, "upper_mark_eV": -1.5}, "Tl 6p": {"electrons_per_atom": 1.1, "centre_eV": null, "lower_mark_eV": null, "upper_mark_eV": -1.2}, "Ag 4d": {"electrons_per_atom": 9.9, "centre_eV": -4.3, "lower_mark_eV": -5.0, "upper_mark_eV": -2.8}, "U 6d": {"electrons_per_atom": 2.5, "centre_eV": null, "lower_mark_eV": null, "upper_mark_eV": -1.2}, "U 5f": {"electrons_per_atom": 3.0, "centre_eV": -0.66, "lower_mark_eV": -1.8, "upper_mark_eV": -0.2}, "Te 5s": {"electrons_per_atom": 1.7, "centre_eV": -10.91, "lower_mark_eV": -11.6, "upper_mark_eV": -8.1}, "Te 5p": {"electrons_per_atom": 4.4, "centre_eV": -2.31, "lower_mark_eV": -4.9, "upper_mark_eV": -0.8}}, "shares_within_0.3_eV_of_the_valence_band_top_percent": {"U 5f": 62, "Te 5p": 27, "Ag 4d": 3, "U 6d": 3, "Tl 6p": 2, "Tl 6s": 1, "the rest": 1}, "shares_within_0.3_eV_of_the_conduction_band_bottom_percent": {"U 5f": 73, "Te 5p": 16, "Tl 6p": 5, "U 6d": 1, "Ag 4d": 1, "Te 5s": 1, "Tl 6s": 1, "the rest": 2}, "shares_of_the_highest_filled_state_percent": {"U 5f": 53, "Te 5p": 39, "Ag 4d": 5, "Tl 6p": 2, "the rest": 1}, "shares_of_the_lowest_empty_state_percent": {"U 5f": 78, "Te 5p": 11, "Tl 6p": 5, "Te 5s": 2, "Ag 4d": 1, "the rest": 2}}, "structure": {"cell": {"a": 15.917, "b": 4.456, "c": 8.374, "beta": 111.22}, "sites": [["Tl", "4i", 0.1314, 0, 0.5771], ["Ag", "4i", 0.3134, 0, 0.0064], ["U", "2a", 0, 0, 0], ["Te", "4i", 0.2023, 0, 0.2155], ["Te", "4i", 0.4891, 0, 0.2475]], "relaxed_in": "r²SCAN+rVV10", "starting_structure": "a calculated one from the Alexandria database"}, "ground_state": {"method": "r²SCAN+rVV10", "program": "our DFT code", "energy_above_hull_meV_per_atom": 0, "magnetic_order": "antiferromagnetic"}, "notes_on_the_results": {"notes": ["Part of Tl 6p lies far down, among the s bands, which pull its lower mark down to −11.0 eV, and can pull its centre too, which comes out at −4.02 eV, so neither is given as a value.", "Part of U 6d lies far down, among the s bands, which pull its lower mark down to −10.4 eV, and can pull its centre too, which comes out at −3.41 eV, so neither is given as a value.", "Energies are from the valence-band top, and states are counted down to −12 eV, or −17 for Tl 6s, Tl 6p, U 6d, Te 5s and Te 5p. A shell may have gaps between its marks, so its centre is a mean and needn't be a level. Weight in a distant band can pull a mark far out, and the centre too.", "The remaining notes are on the crystal's structure and ground state.", "The ground state's band edges weren't searched for again with spin–orbit coupling, so its gap with that may be too wide."]}, "run_times": {"this_property": ["Our DFT code, r²SCAN+rVV10 single point with density of states, with its SCF unconverged (18 atoms, 4×4×4 k-mesh, 448-point k-mesh for the density of states, spin-polarised): 14 min on 16 vCPUs (Intel Xeon).", "Our DFT code, r²SCAN+rVV10 single point with density of states (18 atoms, 4×4×4 k-mesh, 448-point k-mesh for the density of states, spin-polarised): 23 min on 32 vCPUs (Intel Xeon).", "Together these used 16 vCPU-hours."]}}